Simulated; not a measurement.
{"material": "LaPd₃ on GaP(110)", "family": "metallic compounds on III–V and II–VI semiconductors", "design": {"semiconductor": "GaP", "face": "(110)", "contact": "LaPd3"}, "name": "LaPd₃ on GaP(110)", "semiconductor": "GaP", "semiconductor_face": "(110)", "contact": "LaPd3", "contact_structure": "relaxed from COD 1523422", "contact_space_group": "Pm-3m", "spin": "none, so any magnetic order is left out", "terminating_element": null, "segregated_element": null, "method": "Periodic cells of alternating semiconductor and contact, each with two interfaces and its own orientation of the contact, which takes the strain. The learned potential PET-MAD chose each cell's endings and arrangement. Our DFT code then relaxed all but the semiconductor's middle in r²SCAN (PAW, 480 eV). A barrier joins r²SCAN's Fermi level to the bulk's HSE06 band edges through the electrostatic potential in that middle, with spin–orbit coupling in the valence edge. It and the interface energy are means of the cell's two interfaces. The interface energy is against the bulk semiconductor and the strained contact, whose strain energy is the learned potential's, at the chemical potentials given, which are in the middle of any range that is left free, and against the pure element for any added atoms. That with no reservoir has each cell at the potentials that favour it least, of those that the two crystals allow. A relaxation has settled once its forces are under 0.12 eV/Å and the next step promises under 0.03 eV, or once they are under 0.35 eV/Å and two steps have gained under 0.03 eV.", "check_against_measurements": {"summary": "This method failed its comparison with measurements on such contacts. Against 47 published barriers of cleanly laid contacts on III–V crystals, nearly all pure metals and two on an antimony-covered face, it was 0.30 eV off (root mean square), and 0.19 eV too low on average. The difference between two contacts on one crystal was 0.22 eV off, which is worse than the 0.17 eV of predicting none, though the difference between two semiconductors under one metal did beat that. These compounds, the ordered alloys and interface energies are unchecked. So these values are this method's, and aren't known to be a real contact's.", "properties": {}}, "notes": ["every interface is clean and at 0 K; the search lets the outer 3 to 4 Å of each crystal mix, which for a reactive metal can take up most or all of the contact, as that may be only 11 Å thick", "the search is short and can miss the lowest arrangement, and the barriers have no image lowering or band bending", "the k-mesh is shifted to leave out the zone's centre, so states at a band's very edge aren't sampled; a negative barrier means that the Fermi level lies in the band, and its size is rough", "VASP supplied the band edges' small steps from the k-mesh to the true extrema, and the spin–orbit shift"], "caution": "Some of these results are doubtful; see the notes after them.", "electron_barrier_eV": 1.44, "hole_barrier_eV": 0.8, "hse06_band_gap_eV": 2.23, "interface_energy_J_per_m2": 0.23, "interface_energy_with_no_reservoir_J_per_m2": 0.62, "values_are": "means over the cells", "cells_without_a_result": 0, "barrier_standard_error_eV": 0.1, "barrier_standard_error_is": "from the 0.14 eV by which such a contact's cells usually scatter", "chemical_potentials_against_the_elements_eV": {"Ga": -0.53, "P": -0.53, "La": -1.66, "Pd": -0.55}, "cells": [{"contact_face": "(100)", "contact_strains_percent": [2.6, -3.3], "area_angstrom2": 105.0, "formula": "Ga61La24P63Pd59", "electron_barrier_eV": 1.51, "hole_barrier_eV": 0.73, "interface_energy_J_per_m2": 0.37, "rough_electron_barriers_at_the_semiconductors_upper_and_lower_faces_from_the_field_in_its_middle_eV": [1.62, 1.4], "k_mesh": [4, 2, 1], "largest_force_eV_per_angstrom": 0.062, "relaxation_settled": true, "thickest_mixed_layer_angstrom": 1.6, "contact_atoms": 83, "contact_atoms_over_3.6_angstrom_from_the_semiconductors": 55, "structure_from_the_learned_potential": {"lattice_angstrom": [[-7.707, 5.45, 0.0], [-3.854, -10.9, 0.0], [-2.449, 1.503, 39.43]], "species": ["Pd", "Pd", "Pd", "Pd", "Pd", "Pd", "Pd", "Pd", "Pd", "Pd", "Pd", "Pd", "P", "Pd", "Pd", "Pd", "Pd", "La", "Pd", "La", "La", "La", "La", "La", "P", "P", "Ga", "P", "Ga", "Ga", "P", "P", "P", "P", "P", "Ga", "Ga", "Ga", "Ga", "Ga", "Ga", "Ga", "Ga", "Ga", "Ga", "P", "P", "P", "P", "P", "Ga", "P", "Ga", "P", "Ga", "P", "Ga", "P", "Ga", "P", "Ga", "P", "Ga", "P", "Ga", "P", "Ga", "P", "Ga", "P", "Ga", "P", "Ga", "P", "Ga", "P", "Ga", "P", "Ga", "P", "Ga", "P", "Ga", "P", "Ga", "P", "Ga", "P", "Ga", "P", "Ga", "P", "Ga", "P", "Ga", "P", "Ga", "P", "Ga", "P", "Ga", "P", "Ga", "P", "Ga", "P", "Ga", "P", "Ga", "P", "Ga", "P", "Ga", "P", "Ga", "P", "Ga", "P", "Ga", "P", "P", "P", "P", "P", "P", "Ga", "Ga", "Ga", "Ga", "Ga", "Ga", "Ga", "Ga", "P", "Ga", "P", "Ga", "P", "P", "P", "Ga", "Ga", "P", "P", "Ga", "P", "P", "La", "La", "La", "La", "Pd", "Pd", "La", "La", "Pd", "Pd", "Pd", "Pd", "Pd", "Pd", "Pd", "Pd", "Pd", "Pd", "Pd", "Pd", "Pd", "Pd", "Pd", "Pd", "La", "La", "La", "La", "La", "La", "Pd", "Pd", "Pd", "Pd", "Pd", "Pd", "Pd", "Pd", "Pd", "Pd", "Pd", "Pd", "Pd", "Pd", "Pd", "Pd", "Pd", "Pd", "La", "La", "La", "La", "La", "La", "Pd", "Pd", "Pd", "Pd", "Pd", "Pd"], "cartesian_positions_angstrom": [[-1.053, 0.397, -15.575], [-6.999, -6.902, -15.491], [-2.094, -2.385, -15.447], [-6.89, 2.085, -15.455], [-5.969, -4.095, -15.429], [-9.689, -5.974, -15.437], [-3.829, -7.844, -15.405], [-4.9, -1.489, -15.391], [-2.934, -5.089, -15.361], [-4.048, 1.272, -15.4], [-8.785, -3.254, -15.289], [-7.927, -0.588, -15.212], [-5.942, 0.273, -14.19], [-7.831, 4.013, -13.878], [-5.894, -8.755, -13.781], [-7.885, -5.109, -13.532], [-3.858, -3.213, -13.487], [-5.02, -5.922, -13.482], [-9.744, -1.472, -13.339], [-2.816, -0.451, -13.046], [-6.679, -2.464, -12.905], [-10.668, -4.217, -12.903], [-5.263, 2.844, -12.755], [-8.868, 1.298, -12.645], [-7.917, 3.993, -11.569], [-7.296, -6.292, -11.538], [-5.72, -8.142, -11.423], [-3.558, -6.869, -11.263], [-3.794, -2.672, -11.01], [-9.047, -2.023, -10.902], [-5.804, 1.226, -9.972], [-5.658, -3.806, -9.683], [-9.542, -4.025, -9.672], [-2.03, -3.974, -9.671], [-2.028, 1.284, -9.623], [-3.938, -0.284, -9.747], [-7.733, 5.448, -9.707], [-7.774, -0.099, -9.663], [-7.559, -5.265, -9.513], [-3.881, -5.374, -9.438], [-5.769, 2.621, -7.943], [-5.814, -8.214, -7.689], [-9.646, -2.714, -7.669], [-1.917, -2.673, -7.712], [-5.739, -2.654, -7.656], [-7.651, 4.082, -7.779], [-7.703, -6.826, -7.749], [-7.724, -1.33, -7.652], [-3.895, -6.851, -7.634], [-3.828, -1.306, -7.628], [-3.86, 0.047, -5.742], [-5.798, -4.089, -5.78], [-7.712, -5.48, -5.794], [-5.777, 1.414, -5.846], [0.027, -0.029, -5.806], [-1.924, -4.066, -5.79], [-3.861, -5.434, -5.756], [-5.759, -9.556, -5.762], [-7.696, 0.043, -5.754], [-9.626, -4.104, -5.773], [-5.781, -8.175, -3.854], [-3.854, -1.362, -3.854], [-5.781, -2.725, -3.854], [-7.708, -6.812, -3.854], [-9.634, -2.725, -3.854], [-7.708, 4.088, -3.854], [-1.927, -2.725, -3.854], [-3.854, -6.812, -3.854], [-5.781, 2.725, -3.854], [-7.708, -1.362, -3.854], [-3.854, -5.45, -1.927], [-5.781, -9.538, -1.927], [-3.854, 0.0, -1.927], [-5.781, -4.088, -1.927], [-7.708, 0.0, -1.927], [-9.634, -4.088, -1.927], [-3.854, -10.9, -1.927], [-1.927, -4.088, -1.927], [-7.708, -5.45, -1.927], [-5.781, 1.362, -1.927], [-1.927, -2.725, 0.0], [-3.854, -6.812, 0.0], [-5.781, -8.175, 0.0], [-3.854, -1.362, 0.0], [-5.781, 2.725, 0.0], [-7.708, -1.362, 0.0], [-9.634, -2.725, 0.0], [-7.708, 4.088, 0.0], [-5.781, -2.725, 0.0], [-7.708, -6.812, 0.0], [-3.854, -10.9, 1.927], [-1.927, -4.088, 1.927], [-3.854, -5.45, 1.927], [-5.781, -9.538, 1.927], [-7.708, -5.45, 1.927], [-5.781, 1.362, 1.927], [-7.708, 0.0, 1.927], [-9.634, -4.088, 1.927], [-3.854, 0.0, 1.927], [-5.781, -4.088, 1.927], [-9.634, -2.725, 3.854], [-7.708, 4.088, 3.854], [-1.927, -2.725, 3.854], [-3.854, -6.812, 3.854], [-5.781, -2.725, 3.854], [-7.708, -6.812, 3.854], [-5.781, 2.725, 3.854], [-7.708, -1.362, 3.854], [-5.781, -8.175, 3.854], [-3.854, -1.362, 3.854], [-7.703, -0.01, 5.779], [-9.64, -4.097, 5.77], [-3.871, -10.876, 5.77], [-1.928, -4.11, 5.738], [-3.856, 0.013, 5.777], [-5.782, -4.104, 5.779], [-7.712, -5.466, 5.817], [-5.784, 1.373, 5.794], [-3.85, -5.457, 5.779], [-5.787, -9.501, 5.81], [-7.72, 4.1, 7.663], [-7.749, -1.432, 7.671], [-3.856, -1.373, 7.682], [-3.832, -6.771, 7.725], [-7.699, -6.814, 7.774], [-1.906, -2.714, 7.612], [-5.799, -2.734, 7.702], [-9.693, -2.778, 7.721], [-5.8, 2.736, 7.75], [-5.735, -8.169, 7.804], [-3.795, 0.194, 9.454], [-7.659, 0.03, 9.49], [-3.796, -5.322, 9.598], [-1.839, -4.0, 9.555], [-0.25, -0.232, 9.729], [-9.814, -4.22, 9.634], [-7.842, -5.539, 9.766], [-5.809, -4.103, 9.686], [-5.8, 1.395, 9.67], [-1.88, 1.479, 9.767], [-1.262, -2.369, 11.196], [-5.507, -2.385, 11.254], [-3.465, -1.07, 11.417], [-7.625, -1.421, 11.427], [-9.848, -2.806, 11.477], [-3.784, -6.454, 11.607], [-8.199, -7.027, 11.628], [-5.628, 1.082, 12.649], [-5.677, -8.332, 12.751], [-7.337, -4.517, 13.181], [-7.174, 4.748, 13.174], [-2.764, -0.017, 13.538], [-8.304, 2.07, 13.574], [-9.31, -0.729, 13.633], [-3.492, -2.865, 13.633], [-6.399, -1.779, 13.644], [-4.548, -5.519, 13.711], [-10.226, -3.553, 13.816], [-8.355, -7.244, 13.939], [-4.618, -9.927, 15.373], [-7.334, 0.121, 15.52], [-4.585, -0.844, 15.529], [-3.515, 1.76, 15.523], [-6.38, -6.341, 15.563], [-6.477, 2.781, 15.533], [-5.502, -3.631, 15.584], [-1.616, -1.704, 15.575], [-8.265, -2.685, 15.618], [-3.591, -7.245, 15.647], [-9.298, -5.358, 15.65], [-2.543, -4.488, 15.753], [-7.413, 4.607, 17.625], [-5.467, 0.974, 17.632], [-3.574, -2.627, 17.72], [-9.284, -0.897, 17.744], [-7.375, -4.521, 17.706], [-5.482, -8.141, 17.631], [-10.289, -3.587, 17.704], [-8.359, -7.235, 17.651], [-2.592, 0.052, 17.694], [-8.364, 1.874, 17.713], [-6.426, -1.764, 17.708], [-4.489, -5.392, 17.735], [-9.315, -5.409, 19.775], [-3.538, 1.872, 19.778], [-1.623, -1.754, 19.786], [-7.379, 0.042, 19.798], [-5.475, -3.582, 19.82], [-3.546, -7.213, 19.79], [-4.503, -9.937, 19.763], [-6.426, 2.783, 19.758], [-4.516, -0.844, 19.804], [-2.588, -4.482, 19.798], [-8.345, -2.684, 19.829], [-6.421, -6.32, 19.797], [-7.403, 4.605, 21.865], [-5.458, 0.962, 21.88], [-3.562, -2.683, 21.92], [-9.364, -0.827, 21.926], [-7.387, -4.513, 21.927], [-5.428, -8.139, 21.889], [-10.269, -3.556, 21.858], [-8.371, -7.206, 21.884], [-2.561, 0.02, 21.9], [-8.36, 1.858, 21.815], [-6.462, -1.771, 21.919], [-4.49, -5.399, 21.922]]}, "structure_relaxed_in_r2scan": {"lattice_angstrom": [[-7.707, 5.45, 0.0], [-3.854, -10.9, 0.0], [-2.441, 1.512, 39.454]], "species": ["Pd", "Pd", "Pd", "Pd", "Pd", "Pd", "Pd", "Pd", "Pd", "Pd", "Pd", "Pd", "P", "Pd", "Pd", "Pd", "Pd", "La", "Pd", "La", "La", "La", "La", "La", "P", "P", "Ga", "P", "Ga", "Ga", "P", "P", "P", "P", "P", "Ga", "Ga", "Ga", "Ga", "Ga", "Ga", "Ga", "Ga", "Ga", "Ga", "P", "P", "P", "P", "P", "Ga", "P", "Ga", "P", "Ga", "P", "Ga", "P", "Ga", "P", "Ga", "P", "Ga", "P", "Ga", "P", "Ga", "P", "Ga", "P", "Ga", "P", "Ga", "P", "Ga", "P", "Ga", "P", "Ga", "P", "Ga", "P", "Ga", "P", "Ga", "P", "Ga", "P", "Ga", "P", "Ga", "P", "Ga", "P", "Ga", "P", "Ga", "P", "Ga", "P", "Ga", "P", "Ga", "P", "Ga", "P", "Ga", "P", "Ga", "P", "Ga", "P", "Ga", "P", "Ga", "P", "Ga", "P", "Ga", "P", "P", "P", "P", "P", "P", "Ga", "Ga", "Ga", "Ga", "Ga", "Ga", "Ga", "Ga", "P", "Ga", "P", "Ga", "P", "P", "P", "Ga", "Ga", "P", "P", "Ga", "P", "P", "La", "La", "La", "La", "Pd", "Pd", "La", "La", "Pd", "Pd", "Pd", "Pd", "Pd", "Pd", "Pd", "Pd", "Pd", "Pd", "Pd", "Pd", "Pd", "Pd", "Pd", "Pd", "La", "La", "La", "La", "La", "La", "Pd", "Pd", "Pd", "Pd", "Pd", "Pd", "Pd", "Pd", "Pd", "Pd", "Pd", "Pd", "Pd", "Pd", "Pd", "Pd", "Pd", "Pd", "La", "La", "La", "La", "La", "La", "Pd", "Pd", "Pd", "Pd", "Pd", "Pd"], "cartesian_positions_angstrom": [[-1.076, 0.396, -15.574], [-7.016, -6.89, -15.519], [-2.114, -2.372, -15.448], [-6.873, 2.099, -15.426], [-5.979, -4.1, -15.425], [-9.726, -5.965, -15.452], [-3.82, -7.848, -15.425], [-4.938, -1.484, -15.4], [-2.931, -5.078, -15.361], [-4.112, 1.288, -15.413], [-8.771, -3.256, -15.282], [-7.894, -0.576, -15.25], [-5.941, 0.29, -14.193], [-7.849, 4.024, -13.87], [-5.936, -8.745, -13.814], [-7.911, -5.165, -13.527], [-3.867, -3.206, -13.474], [-5.042, -5.935, -13.497], [-9.747, -1.459, -13.365], [-2.844, -0.447, -13.126], [-6.677, -2.48, -12.992], [-10.706, -4.195, -12.914], [-5.359, 2.818, -12.625], [-8.9, 1.278, -12.646], [-7.952, 3.952, -11.555], [-7.299, -6.331, -11.553], [-5.743, -8.182, -11.451], [-3.539, -6.878, -11.309], [-3.804, -2.656, -11.011], [-9.004, -2.019, -10.95], [-5.803, 1.225, -9.946], [-5.661, -3.822, -9.698], [-9.542, -4.012, -9.673], [-2.035, -3.976, -9.679], [-2.009, 1.273, -9.623], [-3.933, -0.283, -9.747], [-7.714, 5.439, -9.711], [-7.784, -0.102, -9.657], [-7.57, -5.28, -9.542], [-3.88, -5.397, -9.47], [-5.767, 2.618, -7.927], [-5.816, -8.218, -7.695], [-9.642, -2.722, -7.669], [-1.916, -2.681, -7.71], [-5.739, -2.667, -7.661], [-7.649, 4.078, -7.777], [-7.705, -6.824, -7.754], [-7.719, -1.34, -7.651], [-3.89, -6.856, -7.65], [-3.83, -1.316, -7.63], [-3.86, 0.042, -5.742], [-5.796, -4.094, -5.783], [-7.714, -5.484, -5.794], [-5.774, 1.406, -5.84], [0.02, -0.031, -5.805], [-1.922, -4.072, -5.792], [-3.859, -5.439, -5.762], [-5.764, -9.554, -5.766], [-7.694, 0.034, -5.754], [-9.63, -4.108, -5.773], [-5.781, -8.175, -3.854], [-3.854, -1.362, -3.854], [-5.781, -2.725, -3.854], [-7.708, -6.812, -3.854], [-9.634, -2.725, -3.854], [-7.708, 4.088, -3.854], [-1.927, -2.725, -3.854], [-3.854, -6.812, -3.854], [-5.781, 2.725, -3.854], [-7.708, -1.362, -3.854], [-3.854, -5.45, -1.927], [-5.781, -9.538, -1.927], [-3.854, 0.0, -1.927], [-5.781, -4.088, -1.927], [-7.708, 0.0, -1.927], [-9.634, -4.088, -1.927], [-3.854, -10.9, -1.927], [-1.927, -4.088, -1.927], [-7.708, -5.45, -1.927], [-5.781, 1.362, -1.927], [-1.927, -2.725, 0.0], [-3.854, -6.812, 0.0], [-5.781, -8.175, 0.0], [-3.854, -1.362, 0.0], [-5.781, 2.725, 0.0], [-7.708, -1.362, 0.0], [-9.634, -2.725, 0.0], [-7.708, 4.088, 0.0], [-5.781, -2.725, 0.0], [-7.708, -6.812, 0.0], [-3.854, -10.9, 1.927], [-1.927, -4.088, 1.927], [-3.854, -5.45, 1.927], [-5.781, -9.538, 1.927], [-7.708, -5.45, 1.927], [-5.781, 1.362, 1.927], [-7.708, 0.0, 1.927], [-9.634, -4.088, 1.927], [-3.854, 0.0, 1.927], [-5.781, -4.088, 1.927], [-9.634, -2.725, 3.854], [-7.708, 4.088, 3.854], [-1.927, -2.725, 3.854], [-3.854, -6.812, 3.854], [-5.781, -2.725, 3.854], [-7.708, -6.812, 3.854], [-5.781, 2.725, 3.854], [-7.708, -1.362, 3.854], [-5.781, -8.175, 3.854], [-3.854, -1.362, 3.854], [-7.701, -0.01, 5.778], [-9.636, -4.101, 5.769], [-3.864, -10.883, 5.77], [-1.925, -4.112, 5.735], [-3.852, 0.013, 5.773], [-5.774, -4.104, 5.782], [-7.706, -5.466, 5.812], [-5.78, 1.37, 5.796], [-3.846, -5.461, 5.776], [-5.78, -9.507, 5.811], [-7.707, 4.093, 7.667], [-7.741, -1.436, 7.674], [-3.844, -1.372, 7.681], [-3.821, -6.78, 7.726], [-7.685, -6.815, 7.772], [-1.898, -2.72, 7.609], [-5.788, -2.726, 7.698], [-9.681, -2.792, 7.722], [-5.784, 2.734, 7.743], [-5.73, -8.17, 7.792], [-3.776, 0.174, 9.469], [-7.65, 0.01, 9.502], [-3.791, -5.337, 9.6], [-1.826, -4.015, 9.55], [-0.227, -0.263, 9.753], [-9.789, -4.238, 9.633], [-7.799, -5.531, 9.768], [-5.787, -4.092, 9.67], [-5.792, 1.396, 9.674], [-1.861, 1.466, 9.76], [-1.213, -2.417, 11.199], [-5.494, -2.46, 11.337], [-3.422, -1.088, 11.439], [-7.618, -1.444, 11.437], [-9.846, -2.84, 11.487], [-3.758, -6.457, 11.622], [-8.165, -7.054, 11.62], [-5.593, 1.084, 12.593], [-5.684, -8.321, 12.633], [-7.393, -4.474, 13.202], [-7.213, 4.747, 13.222], [-2.763, 0.009, 13.534], [-8.269, 2.086, 13.56], [-9.3, -0.688, 13.614], [-3.482, -2.853, 13.66], [-6.392, -1.734, 13.649], [-4.56, -5.543, 13.704], [-10.275, -3.536, 13.816], [-8.352, -7.206, 13.92], [-4.662, -9.906, 15.369], [-7.347, 0.146, 15.522], [-4.579, -0.832, 15.539], [-3.531, 1.792, 15.519], [-6.406, -6.309, 15.582], [-6.45, 2.791, 15.529], [-5.524, -3.608, 15.572], [-1.627, -1.708, 15.591], [-8.277, -2.656, 15.621], [-3.579, -7.228, 15.66], [-9.308, -5.334, 15.651], [-2.562, -4.486, 15.758], [-7.42, 4.626, 17.632], [-5.478, 0.994, 17.647], [-3.595, -2.617, 17.729], [-9.295, -0.878, 17.754], [-7.378, -4.503, 17.724], [-5.494, -8.12, 17.646], [-10.286, -3.571, 17.69], [-8.369, -7.212, 17.64], [-2.6, 0.067, 17.674], [-8.378, 1.896, 17.707], [-6.439, -1.747, 17.697], [-4.505, -5.383, 17.711], [-9.313, -5.394, 19.794], [-3.542, 1.88, 19.792], [-1.645, -1.734, 19.794], [-7.389, 0.057, 19.803], [-5.477, -3.573, 19.836], [-3.547, -7.207, 19.799], [-4.508, -9.923, 19.761], [-6.428, 2.796, 19.765], [-4.529, -0.839, 19.811], [-2.605, -4.468, 19.808], [-8.342, -2.674, 19.846], [-6.426, -6.31, 19.818], [-7.413, 4.621, 21.852], [-5.465, 0.977, 21.877], [-3.556, -2.664, 21.927], [-9.365, -0.823, 21.913], [-7.376, -4.506, 21.936], [-5.422, -8.132, 21.89], [-10.264, -3.544, 21.903], [-8.373, -7.197, 21.941], [-2.57, 0.03, 21.962], [-8.367, 1.875, 21.824], [-6.461, -1.755, 21.965], [-4.476, -5.386, 21.962]]}}, {"contact_face": "(110)", "contact_strains_percent": [5.9, 5.9], "area_angstrom2": 84.0, "formula": "Ga57La15P59Pd44", "electron_barrier_eV": 1.37, "hole_barrier_eV": 0.87, "interface_energy_J_per_m2": 0.1, "rough_electron_barriers_at_the_semiconductors_upper_and_lower_faces_from_the_field_in_its_middle_eV": [1.29, 1.44], "k_mesh": [4, 4, 1], "largest_force_eV_per_angstrom": 0.094, "relaxation_settled": true, "thickest_mixed_layer_angstrom": 3.6, "contact_atoms": 59, "contact_atoms_over_3.6_angstrom_from_the_semiconductors": 21, "structure_from_the_learned_potential": {"lattice_angstrom": [[7.707, 0.0, 0.0], [0.0, 10.9, 0.0], [-2.384, 0.027, 41.666]], "species": ["Pd", "Pd", "Pd", "Pd", "Pd", "Pd", "P", "La", "Ga", "Ga", "La", "Pd", "La", "Pd", "Pd", "Pd", "P", "P", "Pd", "Pd", "Pd", "Ga", "P", "Pd", "Ga", "Ga", "Ga", "P", "P", "Ga", "P", "Ga", "P", "P", "Ga", "P", "P", "P", "Ga", "Ga", "Ga", "Ga", "Ga", "Ga", "Ga", "P", "P", "P", "P", "Ga", "P", "Ga", "P", "Ga", "P", "Ga", "P", "Ga", "P", "Ga", "P", "Ga", "P", "Ga", "P", "Ga", "P", "Ga", "P", "Ga", "P", "Ga", "P", "Ga", "P", "Ga", "P", "Ga", "P", "Ga", "P", "Ga", "P", "Ga", "P", "Ga", "P", "Ga", "P", "Ga", "P", "Ga", "P", "Ga", "P", "Ga", "P", "Ga", "P", "Ga", "P", "Ga", "P", "Ga", "P", "P", "P", "P", "P", "Ga", "Ga", "Ga", "Ga", "Ga", "P", "Ga", "Ga", "Ga", "P", "P", "P", "Ga", "P", "P", "Ga", "Ga", "P", "P", "Ga", "Pd", "Pd", "La", "Ga", "P", "Pd", "La", "Pd", "La", "P", "Pd", "Pd", "Pd", "Pd", "Pd", "P", "Pd", "Pd", "La", "Pd", "La", "La", "Pd", "Pd", "Pd", "Pd", "Pd", "Pd", "La", "La", "La", "Pd", "Pd", "Pd", "Pd", "Pd", "Pd", "Pd", "Pd", "Pd", "La", "La", "La", "Pd", "Pd", "Pd"], "cartesian_positions_angstrom": [[5.119, 9.325, -17.594], [7.269, 10.865, -17.63], [7.545, 5.72, -17.506], [2.456, 2.023, -17.536], [2.015, 7.278, -17.458], [4.732, 3.612, -17.403], [3.902, 7.926, -16.19], [4.747, 0.812, -15.931], [1.23, 0.52, -15.925], [6.77, 4.105, -15.884], [2.337, 4.861, -15.644], [5.136, 5.918, -15.576], [7.01, 8.259, -15.365], [2.122, 9.134, -15.178], [0.265, 2.406, -14.627], [4.994, 3.286, -14.349], [2.641, 2.249, -13.934], [1.546, 7.005, -13.718], [7.452, 5.369, -13.694], [3.99, 7.701, -13.68], [0.22, 10.715, -13.648], [2.745, 10.782, -13.414], [6.186, 1.409, -13.351], [5.241, 10.183, -13.189], [5.021, 5.595, -13.053], [5.665, 8.019, -11.684], [2.084, 2.926, -11.665], [7.576, 9.47, -11.68], [0.104, 4.216, -11.653], [1.755, 8.03, -11.584], [3.618, 9.544, -11.528], [6.007, 2.728, -11.377], [4.102, 4.149, -11.432], [1.902, 1.413, -9.769], [7.698, 10.848, -9.725], [5.802, 6.852, -9.628], [1.95, 6.78, -9.605], [5.794, 1.307, -9.551], [0.021, 5.448, -9.651], [3.807, 10.944, -9.605], [3.913, 5.478, -9.528], [1.901, 2.717, -7.768], [1.943, 8.172, -7.709], [5.812, 8.226, -7.716], [5.783, 2.708, -7.666], [0.045, 9.558, -7.728], [7.689, 4.09, -7.714], [3.854, 9.552, -7.697], [3.85, 4.061, -7.665], [0.018, 0.0, -5.785], [5.784, 6.826, -5.796], [-0.0, 5.45, -5.786], [5.788, 1.348, -5.751], [3.849, 0.009, -5.773], [1.928, 6.812, -5.778], [3.855, 5.455, -5.768], [1.927, 1.377, -5.803], [1.927, 2.725, -3.854], [0.0, 9.538, -3.854], [1.927, 8.175, -3.854], [0.0, 4.088, -3.854], [5.781, 2.725, -3.854], [3.854, 9.538, -3.854], [5.781, 8.175, -3.854], [3.854, 4.088, -3.854], [3.854, 5.45, -1.927], [1.927, 1.362, -1.927], [3.854, 0.0, -1.927], [1.927, 6.812, -1.927], [0.0, 5.45, -1.927], [5.781, 1.362, -1.927], [0.0, 0.0, -1.927], [5.781, 6.812, -1.927], [5.781, 8.175, 0.0], [3.854, 4.088, 0.0], [5.781, 2.725, 0.0], [3.854, 9.538, 0.0], [1.927, 8.175, 0.0], [0.0, 4.088, 0.0], [1.927, 2.725, 0.0], [0.0, 9.538, 0.0], [0.0, 0.0, 1.927], [5.781, 6.812, 1.927], [0.0, 5.45, 1.927], [5.781, 1.362, 1.927], [3.854, 0.0, 1.927], [1.927, 6.812, 1.927], [3.854, 5.45, 1.927], [1.927, 1.362, 1.927], [1.927, 2.725, 3.854], [0.0, 9.538, 3.854], [1.927, 8.175, 3.854], [0.0, 4.088, 3.854], [5.781, 2.725, 3.854], [3.854, 9.538, 3.854], [5.781, 8.175, 3.854], [3.854, 4.088, 3.854], [3.838, 5.443, 5.782], [1.93, 1.365, 5.797], [3.844, 0.003, 5.779], [1.92, 6.815, 5.798], [0.007, 5.443, 5.766], [5.775, 1.356, 5.78], [0.006, 0.009, 5.776], [5.776, 6.798, 5.751], [0.013, 4.05, 7.658], [0.005, 9.542, 7.704], [3.842, 4.082, 7.714], [3.826, 9.541, 7.712], [5.768, 8.217, 7.618], [5.767, 2.72, 7.712], [1.921, 8.165, 7.746], [1.937, 2.69, 7.76], [-0.004, 5.436, 9.534], [5.796, 6.798, 9.467], [3.854, 5.475, 9.612], [7.675, 10.905, 9.625], [3.83, 10.851, 9.678], [5.728, 1.332, 9.626], [1.921, 6.821, 9.709], [1.916, 1.352, 9.761], [5.93, 8.15, 11.312], [7.528, 4.118, 11.426], [3.858, 4.142, 11.558], [1.817, 2.94, 11.58], [5.692, 2.61, 11.61], [3.978, 9.547, 11.699], [7.531, 9.884, 11.765], [2.146, 7.812, 11.883], [5.763, 11.07, 12.897], [7.635, 7.943, 13.17], [1.88, 10.577, 13.766], [3.78, 5.054, 13.768], [2.151, 2.483, 13.937], [4.574, 2.437, 14.048], [7.562, 4.675, 14.218], [2.154, 6.897, 14.253], [4.933, 8.169, 14.321], [6.495, 1.243, 14.759], [4.874, 10.81, 15.793], [2.695, 3.916, 15.762], [5.149, 5.596, 15.831], [7.44, 7.203, 15.81], [0.606, 2.12, 15.782], [2.98, 9.552, 16.483], [-0.034, 4.645, 17.189], [2.655, 1.016, 17.176], [7.601, 10.072, 17.08], [5.067, 8.2, 17.225], [5.192, 2.819, 17.129], [2.411, 6.467, 17.207], [2.562, 3.724, 18.578], [5.032, 5.516, 18.615], [5.261, 11.1, 18.592], [0.012, 1.894, 18.526], [-0.196, 7.339, 18.6], [2.259, 8.993, 18.698], [-0.064, 4.59, 20.062], [2.524, 0.977, 19.985], [5.037, 8.261, 20.1], [2.498, 6.381, 20.061], [5.071, 2.831, 20.021], [-0.1, 10.063, 20.002], [-0.094, 1.83, 21.362], [2.544, 3.708, 21.441], [2.376, 9.102, 21.394], [5.174, 11.062, 21.337], [5.024, 5.473, 21.414], [-0.058, 7.338, 21.412], [5.114, 2.796, 22.932], [-0.074, 10.011, 22.952], [2.47, 6.398, 22.937], [-0.113, 4.682, 22.956], [2.465, 1.071, 22.822], [5.046, 8.269, 22.925]]}, "structure_relaxed_in_r2scan": {"lattice_angstrom": [[7.707, 0.0, 0.0], [0.0, 10.9, 0.0], [-2.378, 0.011, 41.705]], "species": ["Pd", "Pd", "Pd", "Pd", "Pd", "Pd", "P", "La", "Ga", "Ga", "La", "Pd", "La", "Pd", "Pd", "Pd", "P", "P", "Pd", "Pd", "Pd", "Ga", "P", "Pd", "Ga", "Ga", "Ga", "P", "P", "Ga", "P", "Ga", "P", "P", "Ga", "P", "P", "P", "Ga", "Ga", "Ga", "Ga", "Ga", "Ga", "Ga", "P", "P", "P", "P", "Ga", "P", "Ga", "P", "Ga", "P", "Ga", "P", "Ga", "P", "Ga", "P", "Ga", "P", "Ga", "P", "Ga", "P", "Ga", "P", "Ga", "P", "Ga", "P", "Ga", "P", "Ga", "P", "Ga", "P", "Ga", "P", "Ga", "P", "Ga", "P", "Ga", "P", "Ga", "P", "Ga", "P", "Ga", "P", "Ga", "P", "Ga", "P", "Ga", "P", "Ga", "P", "Ga", "P", "Ga", "P", "P", "P", "P", "P", "Ga", "Ga", "Ga", "Ga", "Ga", "P", "Ga", "Ga", "Ga", "P", "P", "P", "Ga", "P", "P", "Ga", "Ga", "P", "P", "Ga", "Pd", "Pd", "La", "Ga", "P", "Pd", "La", "Pd", "La", "P", "Pd", "Pd", "Pd", "Pd", "Pd", "P", "Pd", "Pd", "La", "Pd", "La", "La", "Pd", "Pd", "Pd", "Pd", "Pd", "Pd", "La", "La", "La", "Pd", "Pd", "Pd", "Pd", "Pd", "Pd", "Pd", "Pd", "Pd", "La", "La", "La", "Pd", "Pd", "Pd"], "cartesian_positions_angstrom": [[5.128, 9.324, -17.623], [7.242, 10.905, -17.633], [7.539, 5.742, -17.546], [2.465, 2.025, -17.543], [2.018, 7.276, -17.493], [4.756, 3.634, -17.432], [3.883, 7.973, -16.237], [4.707, 0.77, -15.936], [1.22, 0.485, -15.917], [6.785, 4.16, -15.881], [2.339, 4.88, -15.647], [5.103, 5.946, -15.612], [7.001, 8.28, -15.287], [2.126, 9.109, -15.17], [0.258, 2.396, -14.626], [4.97, 3.286, -14.424], [2.626, 2.27, -13.956], [1.591, 6.968, -13.694], [7.451, 5.352, -13.68], [4.101, 7.751, -13.698], [0.206, 10.707, -13.604], [2.72, 10.794, -13.417], [6.18, 1.448, -13.375], [5.207, 10.258, -13.175], [5.003, 5.576, -13.085], [5.644, 8.035, -11.644], [2.077, 2.931, -11.688], [7.58, 9.444, -11.635], [0.084, 4.206, -11.632], [1.73, 8.0, -11.584], [3.606, 9.493, -11.533], [5.986, 2.724, -11.392], [4.09, 4.15, -11.432], [1.903, 1.415, -9.782], [7.705, 10.849, -9.719], [5.801, 6.832, -9.614], [1.952, 6.766, -9.596], [5.793, 1.297, -9.569], [0.022, 5.438, -9.641], [3.809, 10.936, -9.627], [3.91, 5.458, -9.518], [1.906, 2.709, -7.768], [1.942, 8.169, -7.708], [5.81, 8.224, -7.716], [5.782, 2.698, -7.67], [0.042, 9.554, -7.728], [7.692, 4.076, -7.71], [3.853, 9.549, -7.713], [3.851, 4.049, -7.658], [0.017, -0.002, -5.788], [5.783, 6.823, -5.796], [-0.001, 5.448, -5.788], [5.789, 1.342, -5.755], [3.85, 0.004, -5.781], [1.928, 6.809, -5.778], [3.854, 5.451, -5.77], [1.929, 1.371, -5.802], [1.927, 2.725, -3.854], [0.0, 9.538, -3.854], [1.927, 8.175, -3.854], [0.0, 4.088, -3.854], [5.781, 2.725, -3.854], [3.854, 9.538, -3.854], [5.781, 8.175, -3.854], [3.854, 4.088, -3.854], [3.854, 5.45, -1.927], [1.927, 1.362, -1.927], [3.854, 0.0, -1.927], [1.927, 6.812, -1.927], [0.0, 5.45, -1.927], [5.781, 1.362, -1.927], [0.0, 0.0, -1.927], [5.781, 6.812, -1.927], [5.781, 8.175, 0.0], [3.854, 4.088, 0.0], [5.781, 2.725, 0.0], [3.854, 9.538, 0.0], [1.927, 8.175, 0.0], [0.0, 4.088, 0.0], [1.927, 2.725, 0.0], [0.0, 9.538, 0.0], [0.0, 0.0, 1.927], [5.781, 6.812, 1.927], [0.0, 5.45, 1.927], [5.781, 1.362, 1.927], [3.854, 0.0, 1.927], [1.927, 6.812, 1.927], [3.854, 5.45, 1.927], [1.927, 1.362, 1.927], [1.927, 2.725, 3.854], [0.0, 9.538, 3.854], [1.927, 8.175, 3.854], [0.0, 4.088, 3.854], [5.781, 2.725, 3.854], [3.854, 9.538, 3.854], [5.781, 8.175, 3.854], [3.854, 4.088, 3.854], [3.842, 5.445, 5.778], [1.93, 1.37, 5.794], [3.844, 0.004, 5.781], [1.922, 6.813, 5.798], [0.005, 5.443, 5.772], [5.776, 1.364, 5.791], [0.005, 0.014, 5.769], [5.777, 6.8, 5.758], [0.012, 4.067, 7.682], [0.005, 9.542, 7.684], [3.845, 4.092, 7.711], [3.829, 9.535, 7.709], [5.772, 8.215, 7.631], [5.769, 2.728, 7.73], [1.919, 8.168, 7.742], [1.939, 2.7, 7.755], [-0.014, 5.448, 9.577], [5.791, 6.818, 9.5], [3.851, 5.5, 9.607], [7.694, 10.903, 9.593], [3.839, 10.844, 9.672], [5.741, 1.322, 9.641], [1.912, 6.848, 9.727], [1.927, 1.345, 9.728], [5.909, 8.153, 11.371], [7.54, 4.068, 11.436], [3.873, 4.136, 11.501], [1.852, 2.911, 11.56], [5.673, 2.573, 11.657], [3.983, 9.6, 11.717], [7.632, 9.796, 11.679], [2.092, 7.925, 11.872], [5.873, 10.988, 12.906], [7.588, 7.972, 13.224], [1.801, 10.633, 13.77], [3.76, 4.944, 13.747], [2.241, 2.492, 13.891], [4.652, 2.338, 14.12], [7.56, 4.662, 14.208], [2.121, 6.814, 14.176], [4.802, 8.136, 14.319], [6.562, 1.143, 14.781], [4.869, 10.858, 15.849], [2.694, 3.864, 15.784], [5.095, 5.557, 15.832], [7.359, 7.171, 15.8], [0.58, 2.173, 15.795], [2.964, 9.656, 16.51], [-0.015, 4.626, 17.196], [2.638, 1.073, 17.185], [7.578, 10.035, 17.083], [5.002, 8.26, 17.231], [5.186, 2.837, 17.172], [2.378, 6.506, 17.18], [2.55, 3.749, 18.586], [5.062, 5.571, 18.619], [5.234, 11.086, 18.636], [-0.019, 1.905, 18.56], [-0.206, 7.336, 18.596], [2.289, 9.027, 18.71], [-0.054, 4.594, 20.075], [2.52, 1.018, 20.006], [5.039, 8.253, 20.124], [2.488, 6.395, 20.041], [5.075, 2.853, 20.046], [-0.098, 10.075, 19.996], [-0.111, 1.819, 21.384], [2.544, 3.723, 21.458], [2.411, 9.164, 21.403], [5.129, 11.029, 21.375], [5.037, 5.485, 21.428], [-0.012, 7.358, 21.408], [5.125, 2.808, 22.952], [-0.096, 10.015, 22.983], [2.481, 6.414, 22.939], [-0.1, 4.673, 22.969], [2.468, 1.078, 22.841], [5.059, 8.284, 22.949]]}}], "notes_on_the_results": {"notes": ["in all of its cells the two crystals have mixed, so the interface isn't abrupt: the barrier there is that of the mixed layer found, and not of the contact's own crystal and face, and the interface energy includes the heat of that reaction, as far as this thin cell and short search let it go", "the search could add or remove atoms at the chemical potentials given, as if from a reservoir, and the interface energy includes what that gained; had the two crystals been their only source, with pure elements left over, the same cells would give 0.62 J/m², or less if those elements reacted in turn"]}, "run_times": ["structure search with the learned potential PET-MAD, 2 runs (175 to 207 atoms): 700 to 868 s each on 16 vCPUs (AMD EPYC, Intel Xeon).", "r²SCAN relaxation in our DFT code (207 atoms): 350 s on 60 vCPUs (Intel Xeon).", "r²SCAN single point in our DFT code (207 atoms): 436 s on 60 vCPUs (AMD EPYC).", "r²SCAN relaxation in our DFT code (175 atoms): 188 s on 16 vCPUs (AMD EPYC).", "r²SCAN single point in our DFT code (175 atoms): 173 s on 60 vCPUs (AMD EPYC)."]}